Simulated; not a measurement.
{"formula": "Ti6Sn2N", "space_group": "P-3m1", "property": "plasma frequency and Fermi velocity", "method": {"name": "r²SCAN", "program": "The DFT code and BoltzTraP2 26.3.1", "known_error": "In our tests on 28 metals, its plasma frequencies missed the measured ones by 13% in the median and were mostly too high, most of all in the magnets Fe and FeSn, at 1.7 and 2.6 times the measured."}, "notes": ["BoltzTraP2 interpolated the bands from 94 irreducible k-points. The sums over the Fermi surface are at 300 K, without spin–orbit coupling. The plasma frequency is Drude's, unscreened. All electrons are taken to have one mean free path λ, which isn't calculated. Correlations that make electrons heavier are left out.", "These are the figures of the magnetic order that is given, and can change much with that order."], "caution": "The crystal's structure or ground state is in some doubt; see the notes after the results.", "values": {"plasma_frequency_eV": 1.64, "rms_fermi_velocity_1e5_m_per_s": 1.6, "resistivity_times_mean_free_path_1e-16_ohm_m2": 31.9, "lowest_plasma_frequency_eV": 1.28, "highest_plasma_frequency_eV": 2.18, "resistivity_times_mean_free_path_along_best_axis_1e-16_ohm_m2": 19.2, "resistivity_times_mean_free_path_along_worst_axis_1e-16_ohm_m2": 47.9}, "structure": {"cell": {"a": 5.913, "c": 4.803}, "sites": [["Ti", "6i", 0.1627, 0.8373, 0.2574], ["Sn", "2d", "1/3", "2/3", 0.7564], ["N", "1a", 0, 0, 0]], "relaxed_in": "r²SCAN", "starting_structure": "a calculated one from the Open Quantum Materials Database"}, "ground_state": {"method": "r²SCAN", "program": "dft", "energy_above_hull_meV_per_atom": 0, "magnetic_order": "antiferromagnetic", "kind_of_order_is_decided_in_this_method": false}, "notes_on_the_results": {"notes": ["The plasma frequency is 1.28 eV in the ab plane and 2.18 along c, with a root mean square of 1.64. On their own k-mesh, these sums have 0.65 states per eV and atom at the Fermi level.", "The resistivity times λ is 47.9 × 10⁻¹⁶ Ω m² in the ab plane and 19.2 along c, with a harmonic mean of 31.9.", "The remaining notes are on the crystal's structure and ground state.", "The magnetic order is undecided, since the lowest states are too close to rank with confidence. Only some starts reach its moments, and DFT often gives such a metal moments that the real one lacks, so this one's may not be real."]}, "run_times": {"this_property": ["r²SCAN single point with band energies, 3 runs (18 atoms, 450 k-points, spin-polarised): from 31 s (bands at 38 k-points) to 74 s (bands at 320 k-points) on 16 vCPUs (AMD EPYC), summing to 2.5 min.", "BoltzTraP2, band interpolation and Boltzmann transport, 2 runs (18 atoms): 7 s (26 bands, 38 irreducible k-points) and 7 s (24 bands, 94 irreducible k-points) on 4 vCPUs (AMD EPYC).", "Together these used 41 vCPU-minutes."]}}